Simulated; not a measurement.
{"formula": "SrCaZnN2", "space_group": "I4mm", "property": "shifts of the vibrations at Γ with pressure", "method": {"name": "harmonic modes at Γ, from force constants by perturbation theory in r²SCAN, in cells with 2% less and more volume, with the shape and atoms relaxed", "program": "The DFT code, with our own scripts for the modes and their slopes", "known_error": "In our tests on 14 insulators without moments, half of 62 measured slopes, all under 10 cm⁻¹ per GPa, were met within 0.4, and nine in ten within 1.1."}, "notes": ["A Grüneisen parameter is −d ln ν/d ln V, and a slope is that times the frequency over the bulk modulus, both at zero pressure and 0 K.", "In our tests, two codes' Grüneisen parameters differed by up to 0.15 for lines above 170 cm⁻¹, and mostly by up to 0.4 for those from 90 to 150, and none under 90 was compared. For a line near 90 cm⁻¹ that pressure softens fast, they were −5.9 and −4.4.", "Polar modes are taken at their transverse frequencies.", "The remaining notes are on the crystal's structure and ground state.", "The gap in r²SCAN is typically 20 to 30% too narrow, by our tests."], "values": {"highest_mode_slope_cm-1_per_GPa": 6.2, "highest_mode_gruneisen_parameter": 0.68, "least_gruneisen_parameter_of_modes_from_50_cm-1": 0.58, "modes": [{"frequency_cm-1": 123, "symmetry": "E", "allowed_in": "Raman and infrared", "gruneisen_parameter": 3.0, "slope_cm-1_per_GPa": 4.8, "kinetic_energy_and_motion": "Zn 34%, N 33%, Sr 30%"}, {"frequency_cm-1": 147, "symmetry": "E", "allowed_in": "Raman and infrared", "gruneisen_parameter": 1.6, "slope_cm-1_per_GPa": 3.0, "kinetic_energy_and_motion": "Ca 78%, Sr 17%"}, {"frequency_cm-1": 190, "symmetry": "E", "allowed_in": "Raman and infrared", "gruneisen_parameter": 1.88, "slope_cm-1_per_GPa": 4.6, "kinetic_energy_and_motion": "N 64%, Zn 29%"}, {"frequency_cm-1": 200, "symmetry": "A1", "allowed_in": "Raman and infrared", "gruneisen_parameter": 0.81, "slope_cm-1_per_GPa": 2.1, "kinetic_energy_and_motion": "Sr 60%, Zn 21%"}, {"frequency_cm-1": 243, "symmetry": "A1", "allowed_in": "Raman and infrared", "gruneisen_parameter": 0.58, "slope_cm-1_per_GPa": 1.8, "kinetic_energy_and_motion": "Ca 70%, Zn 22%"}, {"frequency_cm-1": 293, "symmetry": "E", "allowed_in": "Raman and infrared", "gruneisen_parameter": 1.76, "slope_cm-1_per_GPa": 6.7, "kinetic_energy_and_motion": "N 90%; bends ZnN₂ groups"}, {"frequency_cm-1": 653, "symmetry": "A1", "allowed_in": "Raman and infrared", "gruneisen_parameter": 0.66, "slope_cm-1_per_GPa": 5.6, "kinetic_energy_and_motion": "N 81%, Zn 19%; stretches Zn–N"}, {"frequency_cm-1": 693, "symmetry": "A1", "allowed_in": "Raman and infrared", "gruneisen_parameter": 0.68, "slope_cm-1_per_GPa": 6.2, "kinetic_energy_and_motion": "N 92%; stretches Zn–N"}], "bulk_modulus_GPa": 77, "percent_change_of_axes_for_1_percent_of_volume": {"a": 0.4, "c": 0.21}}, "structure": {"cell": {"a": 3.733, "c": 12.611}, "sites": [["Sr", "2a", 0, 0, 0], ["Ca", "2a", 0, 0, 0.322], ["Zn", "2a", 0, 0, 0.658], ["N", "2a", 0, 0, 0.5134], ["N", "2a", 0, 0, 0.802]], "relaxed_in": "r²SCAN", "starting_structure": "a calculated one from the Open Quantum Materials Database"}, "ground_state": {"method": "r²SCAN", "program": "dft", "energy_above_hull_meV_per_atom": 33, "magnetic_order": "none"}, "notes_on_the_results": {"notes": ["A separate calculation of its harmonic spectrum, by frozen waves, found no imaginary mode at its own wavevectors."]}, "run_times": {"this_property": ["r²SCAN relaxation in a fixed cell, 5 runs (5 atoms, 400 k-points): from 11 s (2 steps) to 21 s (5 steps) on 4 vCPUs (AMD EPYC), summing to 76 s.", "r²SCAN DFPT Γ-point phonons with their ground state, 2 runs (5 atoms, 243 k-points): 10 to 13 s each on 16 vCPUs (Intel Xeon).", "r²SCAN DFPT Γ-point phonons with their ground state (5 atoms, 243 k-points): 23 s on 4 vCPUs (Intel Xeon).", "Together these used 13 vCPU-minutes."]}}